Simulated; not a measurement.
{"formula": "LaZrNi2As2", "space_group": "P-3m1", "property": "optical response and colour of a metal", "method": {"name": "r²SCAN", "program": "dft", "known_error": "In our tests on 21 metals, its reflectance near 633 nm missed the measured one by 4 percentage points in the median, but by 19 to 28 in copper, TiN and AuAl₂, and in an earlier test by 38 in VN."}, "notes": ["The spectrum is that of independent particles, without local fields or spin–orbit coupling. The free electrons' damping isn't calculated, but taken as 0.1 eV. The transitions between bands are smeared by 0.1 eV, and their lifetimes, which would smooth peaks and dips, are left out.", "A reflectance is a flat surface's at normal incidence, and the colour is that of its mirror reflection in daylight. They and ε are means over polarisations. The film is free-standing and has that mean ε, and the sunlight is AM1.5G. The sphere is far smaller than the wavelength, and a value for a range is a mean over photon energy.", "r²SCAN misplaces the f levels of La, so the transitions from or to them are unreliable.", "The lowest plasmon is taken as the first energy at which ε₁ rises through zero with an ε₂ under 2, or under 5 if that zero is sharp. The strongest peak of energy loss can lie far higher. Over 8 eV ε₁ often grazes zero, so the plasmon can be many eV wide, and another zero could have counted. Its energy hasn't been tested against measurement."], "structure": {"cell": {"a": 3.993, "c": 7.918}, "sites": [["La", "1a", 0, 0, 0], ["Zr", "1b", 0, 0, 0.5], ["Ni", "2d", "1/3", "2/3", 0.2939], ["As", "2d", "1/3", "2/3", 0.7324]], "relaxed_in": "r²SCAN", "starting_structure": "a calculated one from the Alexandria database"}, "values": {"unscreened_plasma_energy_of_free_electrons_eV": 3.29, "least_unscreened_plasma_energy_over_polarisations_eV": 2.64, "polarisation_of_plasmon_and_onset": "across c", "lowest_plasmon_eV": 15.47, "interband_onset_eV": null, "reflectance_percent": {"450 nm": 39, "550 nm": 41, "633 nm": 44, "650 nm": 44}, "permittivity_at_633_nm": {"ε1": 4.6, "ε2": 14}, "interband_ε2": {"0.5 eV": 23, "0.75 eV": 20, "1 eV": 17, "1.25 eV": 17, "1.5 eV": 13, "2 eV": 14, "3 eV": 11, "5 eV": 7.6}, "colour_CIELAB": {"L*": 71, "a*": 0, "b*": 3, "C*": 3}, "sunlight_absorbed_by_an_opaque_piece_percent": 54, "daylight_through_a_10_nm_film_percent": 33, "width_of_hyperbolic_range_eV": 0.0, "absorption_of_a_small_sphere_in_water_um2_per_um3": {"400 to 700 nm": 15, "700 to 1350 nm": 6.7}, "mean_interband_ε2_from_800_to_2500_nm": 18}, "ground_state": {"method": "r²SCAN", "program": "dft", "energy_above_hull_meV_per_atom": 50, "magnetic_order": "none"}, "notes_on_the_results": {"notes": ["The free electrons' plasma energy is 3.29 eV (3.6 across c and 2.6 along c). The plasmon is given for light polarised across c, where the crystal conducts best. That polarisation's ε₁ first rises through zero at 0.91 eV, but with an ε₂ of 19 that is too damped to count as a plasmon. The lowest zero that is sharp, or has little loss, is the plasmon at 15.47 eV.", "Up to 8 eV, the mean ε₂ of the transitions between bands has a local peak of 11 at 5.7 eV. For light polarised across c, the ε₂ of the transitions between bands is already over 1 at 0.3 eV, the lowest energy that is looked at, so no onset is given. A clear window, in which it stays under 1 just above the plasmon, is looked for only where the plasmon lies under 5 eV.", "At 633 nm, depending on the polarisation, it reflects 42% across c and 47% along c, a contrast of 5 points.", "The absorption of a small sphere of it in water has no strong, clear peak between 0.5 and 5 eV, but rises to 45 μm² per μm³ by 5 eV. The sphere's plasmon needs ε₁ near −3.5 and a small ε₂.", "From 5.93 eV to 6.46 eV, ε₁ is negative for one polarisation and positive for another, and that is the widest of several such stretches. But to count as hyperbolic it has to be larger in size than ε₂ in both, and no such range is 0.05 eV wide. Within that stretch it comes nearest at 6.16 eV, where ε is 0.56 + 8.4i across c and −0.60 + 8.9i along c."]}, "run_times": {"this_property": ["r²SCAN single point with independent-particle optics (6 atoms, 576 k-points, 106 bands, k·p interpolation between the k-points): 65 s on 4 vCPUs (Intel Xeon)."]}}